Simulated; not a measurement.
{"formula": "Y3S2", "space_group": "R-3m", "property": "relaxed structure and formation energy", "method": {"name": "r²SCAN", "program": "dft", "known_error": "On compounds other than oxides and halides in our tests, it missed measured formation enthalpies by 0.06 eV per atom and volumes by 1.6% on average. Its competing phases and elements may have used any of our builds. Put on one zero, their energies agreed within 0.13 meV per atom in nine of ten, but about one magnetic run in fifty ended in another state."}, "notes": ["A learned potential took the relaxation's first steps, and DFT finished it. No distortion of lower symmetry was looked for, except any that an order of spins or orbitals brings, so the crystal may be unstable against one.", "The hull is built from a list of measured and predicted phases of these elements, in the same method. Most of those were relaxed by a learned potential and then loosely by DFT, which in a few left the potential's cell as it was.", "In our tests the cohesive energies of 22 transition metals missed by 0.4 eV per atom on average, and a compound carries its elements' errors in proportion.", "The states at the Fermi level are averaged over about 0.1 eV.", "A label such as Y1 counts that element's sites, in the structure's order.", "The formation energy is relative to hcp Y (ferromagnetic in r²SCAN, unlike the real metal; the moments lower that metal by about 40 meV per Y atom) and orthorhombic S₈.", "Our list of phases has no other structure of this formula, so none was compared.", "r²SCAN can give a metal moments that are too large, or that the real one lacks, and can choose the wrong order."], "caution": "Some of these results are doubtful; see the notes after them.", "values": {"formation_energy_eV_per_atom": -1.826, "energy_above_hull_meV_per_atom": 0, "cohesive_energy_eV_per_atom": 5.48, "band_gap_eV": 0.0, "states_at_fermi_level_per_eV_per_atom": 0.35, "unenhanced_sommerfeld_coefficient_mJ_per_K2_per_mol_of_atoms": 0.82, "density_g_per_cm3": 4.55, "volume_Å3_per_atom": 24.13, "magnetic_order": "ferromagnetic", "kind_of_order_is_decided_in_this_method": false, "net_moment_μB_per_formula_unit": 1.13, "dimensions_of_bonding": 3, "is_polar": false, "nearest_neighbours_Å": {"Y–S": 2.75}, "neighbours": {"Y1": "6 S at 2.75 Å [YS₆ octahedron]", "Y2": "3 S at 2.77 Å and 3 Y at 3.63 Å", "S": "6 Y (3 at 2.75 and 3 at 2.77 Å)"}, "lowest_mixture_of_other_formulas": [{"formula": "Y6S5", "space_group": "C2/m", "share_of_atoms": 0.88, "formation_energy_eV_per_atom": -2.068, "structure_is_from": "Alexandria"}, {"formula": "Y", "share_of_atoms": 0.12}], "energy_above_that_mixture_meV_per_atom": -5}, "structure": {"cell": {"a": 3.83, "c": 28.496}, "sites": [["Y", "3a", 0, 0, 0], ["Y", "6c", 0, 0, 0.2172], ["S", "6c", 0, 0, 0.3906]], "relaxed_in": "r²SCAN", "before_relaxation": {"source": "a calculated one from the Alexandria database", "space_group": "R-3m", "cell": {"a": 3.84, "c": 28.539}, "sites": [["Y", "3a", 0, 0, 0], ["Y", "6c", 0, 0, 0.2168], ["S", "6c", 0, 0, 0.3907]]}}, "notes_on_the_results": {"notes": ["A rougher run with slight opposed spins ended close enough in energy to parallel spins that those may not be the lowest, so the kind of order isn't decided.", "Through its 6 S, Y1 shares edges with 12 Y, and corners with 6 Y (Y–S–Y 179°). Through its 3 S, Y2 shares edges with 3 Y, and corners with 9 Y (Y–S–Y 87 to 179°).", "The relaxed crystal is itself among the listed phases, one from Alexandria."]}, "run_times": {"relaxation_and_ground_state": ["The learned potential PET-MAD, first guess at the structure, which DFT may not use (5 atoms): 12 s on 4 vCPUs (AMD EPYC).", "r²SCAN single point, 9 runs: from 7 s (5 atoms, 432 k-points, light settings) to 50 s (10 atoms, 200 k-points, spin-polarised, light settings) on 4 vCPUs (AMD EPYC), summing to 2.4 min.", "r²SCAN single point, 5 runs (spin-polarised, light settings): from 8 s (5 atoms, 1,600 k-points) to 26 s (10 atoms, 216 k-points) on 16 vCPUs (AMD EPYC), summing to 91 s.", "r²SCAN relaxation (5 atoms, 432 k-points, spin-polarised, 5 steps): 11 s on 16 vCPUs (AMD EPYC).", "r²SCAN relaxation (5 atoms, 432 k-points, 5 steps): 14 s on 4 vCPUs (AMD EPYC).", "r²SCAN single point (20 atoms, 400 k-points, spin-polarised, light settings): 6.8 min on 16 vCPUs (AMD EPYC).", "r²SCAN single point with band energies (5 atoms, 784 k-points, bands at 208 k-points, spin-polarised): 16 s on 16 vCPUs (AMD EPYC).", "Together these used 2.5 vCPU-hours."]}}